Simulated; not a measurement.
{"formula": "KBSe2", "space_group": "R-3c", "property": "orbital make-up of the electronic states", "method": {"name": "r²SCAN+rVV10, with Löwdin's projections of the states", "program": "our DFT code", "known_error": "In our tests on 61 crystals, our DFT code and VASP agreed within 0.05 eV on a centre and 1 point on a share nine times in ten, but another choice of orbitals often changes a share by 10 to 60% of itself, and typically moves a centre by 0.1 eV, or by 0.3 for an early metal's d and 0.7 for a metal's p."}, "notes": ["Our DFT code projects the states on free atoms' orbitals, made orthogonal by Löwdin's method, and our own script averages over energy, so counts and shares are approximate.", "A shell's centre is the mean energy of the middle 80% of its filled states, over all its element's atoms, and its marks are the means around their 10% and 90% points. Its count includes its share of the bonds, so a formally empty shell has one too.", "Energies are from the valence-band top, and states are counted down to −17 eV. A shell may have gaps between its marks, so its centre is a mean and needn't be a level. Weight in a distant band can pull a mark far out, and the centre too.", "The shares of the highest filled and the lowest empty state are means over any states that are degenerate with them. Those within 0.3 eV can differ, since a flatter band nearby can outweigh that state.", "The rest of the states lies in shells that aren't named, such as most elements' outer s, or in no orbital, as between the atoms. Most metals' empty p shells aren't projected on, so their neighbours' counts and shares take in part of that weight.", "These states are calculated without spin–orbit coupling, which would split Se 4p.", "The remaining notes are on the crystal's structure and ground state.", "The gap in r²SCAN+rVV10 is typically 20 to 30% too narrow, by our tests."], "structure": {"cell": {"a": 16.37, "c": 8.509}, "sites": [["K", "18e", 0.4538, 0, 0.25], ["B", "18e", 0.1169, 0, 0.25], ["Se", "18e", 0.2335, 0, 0.25], ["Se", "18e", 0.8774, 0, 0.25]], "relaxed_in": "r²SCAN+rVV10", "starting_structure": "a calculated one from the Open Quantum Materials Database"}, "values": {"filled_shells": {"K 3p": {"electrons_per_atom": 6.0, "centre_eV": -13.32, "lower_mark_eV": -13.5, "upper_mark_eV": -13.2}, "B 2p": {"electrons_per_atom": 2.3, "centre_eV": null, "lower_mark_eV": null, "upper_mark_eV": -2.1}, "Se 4p": {"electrons_per_atom": 4.5, "centre_eV": -2.29, "lower_mark_eV": -6.0, "upper_mark_eV": -0.6}}, "shares_within_0.3_eV_of_the_valence_band_top_percent": {"Se 4p": 96, "B 2p": 2, "the rest": 3}, "shares_within_0.3_eV_of_the_conduction_band_bottom_percent": {"B 2p": 65, "Se 4p": 25, "the rest": 11}, "shares_of_the_highest_filled_state_percent": {"Se 4p": 97, "B 2p": 1, "the rest": 2}, "shares_of_the_lowest_empty_state_percent": {"B 2p": 66, "Se 4p": 24, "the rest": 10}}, "ground_state": {"method": "r²SCAN+rVV10", "program": "our DFT code", "energy_above_hull_meV_per_atom": 1, "magnetic_order": "none"}, "notes_on_the_results": {"notes": ["Part of B 2p lies far down, among the s bands, which pull its lower mark down to −13.1 eV, and can pull its centre too, which comes out at −5.42 eV, so neither is given as a value.", "The highest energy at which K 3p holds most of the states is −13.15 eV, and the next band begins 0.70 eV above that."]}, "run_times": {"this_property": ["Our DFT code, r²SCAN+rVV10 single point with density of states (24 atoms, 4×4×4 k-mesh, 8×8×8 k-mesh for the density of states): 45 s on 16 vCPUs (AMD EPYC)."]}}